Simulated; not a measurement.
{"formula": "CsVO3", "space_group": "Pbcm", "property": "relaxed structure and ground state", "method": {"name": "PBE+U (U = 2.4 eV on V)", "program": "dft", "in_general": "The crystal is relaxed with density functional theory in a plane-wave PAW code, using PBE+U, with spin. That is PBE, a GGA functional, with Dudarev's U of 2.4 eV on V, 2.8 eV on Cr, 3.9 eV on Mn, 3.5 eV on Fe, 3.32 eV on Co, 6.2 eV on Ni, 4.38 eV on Mo and 6.2 eV on W. DFT starts from a learned potential's guess (PET-MAD or PET-OMat) where that lies near the starting structure, and from the starting structure too where the guess goes far. A few collinear magnetic orders are tried wherever a moment survives, and the relaxation keeps the starting symmetry unless such an order, or an order of the orbitals, lowers it. All this is at 0 K, for perfectly ordered crystals, without zero-point energy, spin–orbit coupling or long-range dispersion forces. Each U acts on the metal's d orbitals, made orthogonal to its neighbours' orbitals. The values are those that Wang et al. use (2021, Sci. Rep. 11, 15496), but we refitted V's, Cr's and Fe's to measured enthalpies, since theirs act on other orbitals and are too strong on these. With a U the d electrons can settle in several states. So where a magnetic ion's electrons have a choice of orbitals, or a magnet has little or no gap, the DFT code searches for the lowest state within the cell. Where its orbitals have less symmetry than the crystal, the atoms are free to follow.", "caveats": ["The reference energies of O₂, F₂, Cl₂ and each metal with a U, and most values of U, were fitted to measured formation enthalpies, which may have included this crystal's."]}, "values": {"volume_Å3_per_atom": 22.96, "density_g_per_cm3": 3.35, "formation_energy_eV_per_atom": -2.455, "band_gap_eV": 3.07, "least_direct_gap_eV": 3.1, "magnetic_order": "none"}, "structure": {"cell": {"a": 5.962, "b": 13.416, "c": 5.741}, "sites": [["Cs", "4d", 0.1943, 0.1003, 0.25], ["V", "4d", 0.3624, 0.8256, 0.25], ["O", "4c", 0.5642, 0.25, 0], ["O", "4d", 0.0951, 0.8596, 0.25], ["O", "4d", 0.4783, 0.4261, 0.25]], "relaxed_in": "PBE+U (U = 2.4 eV on V)", "starting_structure": "a measured one from the Crystallography Open Database", "before_relaxation": {"space_group": "Pbcm", "cell": {"a": 5.393, "b": 12.249, "c": 5.786}, "sites": [["Cs", "4d", 0.0817, 0.099, 0.25], ["V", "4d", 0.4511, 0.8277, 0.25], ["O", "4c", 0.4545, 0.25, 0], ["O", "4d", 0.1512, 0.8459, 0.25], ["O", "4d", 0.4099, 0.4467, 0.25]]}}, "measured": ["Measured at an unlisted temperature: a = 5.393 Å, b = 12.249 Å and c = 5.786 Å (Hawthorne and Calvo, Journal of Solid State Chemistry 22, 157, 1977; COD 1527493). The relaxed volume is 20.1% larger. In the measured cell, the relaxed fractional coordinates put the farthest atom 0.61 Å from its measured place."], "notes_on_the_results": {"notes": ["Relaxed CsVO₃: space group Pbcm, 20 atoms in the primitive cell, 22.96 Å³ per atom, 3.35 g/cm³", "Neighbours: Cs has 9 O (8 at 3.04 to 3.39 and 1 at 3.88 Å) and 1 V at 3.82 Å [2 more O at 4.50 Å]. V has 4 O (1 at 1.65, 1 at 1.66 and 2 at 1.81 Å) [VO₄ tetrahedron, angles 105 to 113°]. O1 has 2 V at 1.81 Å (152° apart) and 2 Cs at 3.31 Å. O2 has 1 V at 1.66 Å and 4 Cs (1 at 3.28, 2 at 3.39 and 1 at 3.88 Å). O3 has 1 V at 1.65 Å and 3 Cs (1 at 3.04 and 2 at 3.35 Å). The shortest V–V distance is 3.52 Å.", "DFT ends in this structure from a learned potential's guess, which lay near the starting structure.", "Formation energy: −2.455 eV per atom, from bcc Cs (space group Im-3m), V's fitted energy and O₂'s fitted energy.", "Magnetism: no moments survive from a start with parallel spins.", "Occupations of the d shells' natural orbitals, out of 1 for each spin, with U = 2.4 eV on V: V, 0.39, 0.36, 0.32, 0.31, 0.28 in both spins.", "Band gap (PBE+U): 3.07 eV, indirect, from the zone-boundary point k = (0.5, 0, 0.5) to Γ. The least direct gap is 3.10 eV, at Γ. Here k is in the reciprocal axes of the conventional cell."]}, "run_times": {"this_calculation": ["PBE+U single point, 2 runs (20 atoms): 16 s (100 k-points) and 18 s (24 k-points, spin-polarised) on 4 vCPUs (AMD EPYC).", "PBE+U relaxation, 2 runs (20 atoms, 24 k-points): 11 s (2 steps) and 45 s (12 steps) on 4 vCPUs (AMD EPYC).", "PBE+U single point with band energies, 2 runs (20 atoms, 100 k-points): 12 s (bands at 89 k-points) and 16 s (bands at 51 k-points) on 16 vCPUs.", "PBE+U single point with band energies (20 atoms, 100 k-points, bands at 12 k-points): 19 s on 4 vCPUs (AMD EPYC).", "Together these used 15 vCPU-minutes."]}}